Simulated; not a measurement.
{"formula": "Y2CoGaC", "space_group": "P4/mmm", "property": "magnetic ground state among collinear orders", "method": {"name": "r²SCAN", "program": "dft", "known_error": "On metals of V to Ni other than oxides and halides in our tests, it told rightly whether a magnet has a net moment or is an antiferromagnet in 82 of 96, made strong magnets' net moments 14% too large on average, and gave moments to 13 of 22 that have no magnetic order. Its competing phases and elements may have used any of our builds. Put on one zero, their energies agreed within 0.13 meV per atom in nine of ten, but about one magnetic run in fifty ended in another state."}, "notes": ["The moments are spins alone, and a site's is that within a sphere whose radius is about 0.4 of its atom's shortest bond.", "r²SCAN puts the magnetic metals Cr, Fe and Co too low in energy beside many of their compounds, so one that has been made can seem unstable, most of all where that element is among its competing phases.", "Plain r²SCAN's moments in the antiferromagnetic metals that we tested were about right where the measured ones are large, but 1 to 2 μB too high where those are about 2 μB or less. Plain r²SCAN also gives moments, small or large, to many metals that have no magnetic order."], "caution": "Some of these results are doubtful; see the notes after them.", "structure": {"cell": {"a": 5.011, "c": 3.652}, "sites": [["Y", "2e", 0, 0.5, 0.5], ["Co", "1a", 0, 0, 0], ["Ga", "1c", 0.5, 0.5, 0], ["C", "1b", 0, 0, 0.5]], "relaxed_in": "r²SCAN", "starting_structure": "a calculated one from the Alexandria database"}, "values": {"magnetic_order": "antiferromagnetic", "kind_of_order_is_decided_in_this_method": true, "net_moment_μB_per_formula_unit": 0.0, "site_moments_μB": {"Co": [1.45, -1.45], "Ga": [0.08, -0.08]}, "list_of_orders": [{"order": "the ground state's order (spins opposed in all of the Co–Co pairs at 3.69 Å, none at 4.98 Å and none at 7.04 Å)", "energy_meV_per_magnetic_atom": -87}, {"order": "spins opposed in all of the Co–Co pairs at 3.69 Å, half at 4.98 Å and all at 7.04 Å", "energy_meV_per_magnetic_atom": -85}, {"order": "spins opposed in all of the Co–Co pairs at 3.69 Å, 1/4 at 4.98 Å and half at 7.04 Å", "energy_meV_per_magnetic_atom": -85}, {"order": "spins opposed in all of the Co–Co pairs at 3.69 Å, 3/4 at 4.98 Å and half at 7.04 Å", "energy_meV_per_magnetic_atom": -82}, {"order": "parallel spins", "energy_meV_per_magnetic_atom": 0}]}, "ground_state": {"method": "r²SCAN", "program": "dft", "energy_above_hull_meV_per_atom": 60}, "notes_on_the_results": {"notes": ["By their coarse meshes of k-points, the list's energies can be several meV off.", "Spins are opposed in all of the Co–Co pairs at 3.65 Å and in none at 5.01 Å. The spins form alternating (001) layers, 3.7 Å apart.", "This is the lowest state found from 11 collinear starts. The list's distances and energies, per Co, are from rougher runs with fewer k-points, on the structure relaxed from parallel spins. With the two compared states relaxed and with the full k-points, this state lies 102 meV per Co below parallel spins. The list leaves out further states, from −76 up."]}}